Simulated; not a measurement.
{"material": "CoAl(110) on TaN(10−10) (tungsten carbide structure)", "family": "metal films on conducting carbides and nitrides", "design": {"metal": "CoAl(110)", "substrate": "theta-TaN(10-10)"}, "interface": "CoAl(110) on TaN(10−10) (tungsten carbide structure)", "metal_structure": "caesium chloride", "model": "A clean film on a clean face, at 0 K. It is strained to a common cell with at least six of its atoms to a layer, and never to a smaller one or a multiple of that, even where the two lattices match, so it usually meets the face at many different sites. The work of adhesion is the work to part them, or twice the metal's surface energy if that is less. The contact angle follows from it by the Young–Dupré equation.", "method": "r²SCAN+rVV10 with PAW at 450 eV, in the DFT code. The learned potential PET-MAD searched for the face's reconstruction and the film's placing, and DFT relaxed the lowest that it found, with the ceramic's lower half held and the film's outer layers rigid. There is no dipole correction. Each material's crystal and surface energy, and an insulator's band edges, were calculated once beforehand, and aren't among this design's timed runs.", "check_against_measurements": {"summary": "The work of adhesion was compared with published wetting, mostly read at second hand (Samsonov 1980, Xiao 1996, Nicholas 1998, Frage 2002, and others). Nearly all is of liquid drops, whose works were divided by 0.78, the median ratio of the liquids' measured tensions to the calculated surface energies. Only six pairs on these crystals were scored, too few for a verdict. Changes between Ag, Cu, Co and Ni on TiN were 0.89 J/m² off, against 1.68 for predicting none. The one change of substrate was 2.7 J/m² off, against a single doubtful angle for Co on ZrN, so the least change is supported only for a change of metal. On TiN and TiC, Ag, Cu, Co and Sn came out 0.5 to 1.2 J/m² too high. Pairs that reacted in the laboratory or were disputed were left out, though some are allowed here, such as Co on TiC. The angle was not scored, and the height is unchecked. Those six are all on the rock salt structure. Two that were found later, Cu on Mo₂C and Ag on Ti₂SnC, were missed by 0.1 and 0.2 J/m². The second was calculated to wet fully, so its value is just twice silver's surface energy. The other structures are unchecked, as are films of Sb, Bi and compounds.", "properties": {"work of adhesion": {"bar": "missed, with an error in a change of 1.30 J/m² where at most 0.45 was allowed, on 4 independent changes where 8 were needed", "least_change_taken_as_resolved": "1.5 J/m²"}}}, "warnings": ["The film is perfectly ordered, and none of its elements is let gather at a face. Its contact angle is only formal."], "work_of_adhesion_J_per_m2": 2.48, "work_to_part_J_per_m2": 2.48, "work_to_part_before_sides_relax_J_per_m2": 3.16, "work_to_part_by_PET_MAD_J_per_m2": 1.65, "contact_angle_degrees": 94, "metal_surface_energy_J_per_m2": 2.67, "ceramic_surface_energy_mean_of_both_faces_J_per_m2": 2.44, "first_layer_above_highest_ceramic_atom_angstrom": 1.79, "first_layer_to_nearest_ceramic_atom": {"Al–Ta": {"least_angstrom": 2.82, "mean_angstrom": 2.92}, "Al–N": {"least_angstrom": 1.91, "mean_angstrom": 2.21}, "Co–Ta": {"least_angstrom": 2.72, "mean_angstrom": 2.83}, "Co–N": {"least_angstrom": 1.92, "mean_angstrom": 2.11}}, "in_the_top_angstrom_of_a_cell_of_the_bare_face": "1 N and 1 Ta", "area_angstrom2": 75.9, "film_principal_strains": [0.0233, -0.0559], "angle_as_laid_between_film_shortest_in_plane_bond_and_face_shortest_repeat_degrees": 24.8, "k_mesh": [4, 2, 1], "crystals": ["TaN is indexed in P-6m2, with a = 2.930 Å, c = 2.880 Å, as DFT relaxed it. It started from the Crystallography Open Database's entry 1538016, which PET-MAD relaxed first.", "CoAl is indexed in Pm-3m, with a = 2.818 Å, as DFT relaxed it. It started from the Materials Project's entry mp-284, which PET-MAD relaxed first."], "structure_relaxed_by_PET_MAD": {"cell_angstrom": [[-5.86, 2.88, 0.0], [-2.93, -11.52, 0.0], [0.0, 0.0, 27.524]], "elements": ["Ta", "Ta", "Ta", "Ta", "Ta", "Ta", "Ta", "Ta", "Ta", "N", "N", "N", "N", "N", "N", "N", "N", "N", "Ta", "Ta", "Ta", "Ta", "Ta", "Ta", "Ta", "Ta", "Ta", "N", "N", "N", "N", "N", "N", "N", "N", "N", "Ta", "Ta", "Ta", "Ta", "Ta", "Ta", "Ta", "Ta", "Ta", "N", "N", "N", "N", "N", "N", "N", "N", "N", "Ta", "Ta", "Ta", "Ta", "Ta", "Ta", "Ta", "Ta", "Ta", "N", "N", "N", "N", "N", "N", "N", "N", "N", "Al", "Al", "Al", "Al", "Al", "Al", "Al", "Co", "Co", "Co", "Co", "Co", "Co", "Co", "Al", "Al", "Al", "Al", "Al", "Al", "Al", "Co", "Co", "Co", "Co", "Co", "Co", "Co", "Al", "Al", "Al", "Al", "Al", "Al", "Al", "Co", "Co", "Co", "Co", "Co", "Co", "Co", "Al", "Al", "Al", "Al", "Al", "Al", "Al", "Co", "Co", "Co", "Co", "Co", "Co", "Co"], "positions_angstrom": [[-4.418, -10.097, 5.958], [-4.418, 1.423, 5.958], [-4.418, -7.217, 5.958], [-7.348, -7.217, 5.958], [-4.418, -4.337, 5.958], [-7.348, -4.337, 5.958], [-1.488, -1.457, 5.958], [-4.418, -1.457, 5.958], [-1.488, -4.337, 5.958], [-2.955, -8.658, 5.5], [-5.885, -8.658, 5.5], [-2.955, -5.778, 5.5], [-5.885, -5.778, 5.5], [-2.955, -2.898, 5.5], [-5.885, -2.898, 5.5], [-0.025, -0.018, 5.5], [-2.955, -0.018, 5.5], [-5.885, -0.018, 5.5], [-2.93, -8.641, 8.303], [-5.859, -8.641, 8.303], [-2.93, -5.761, 8.303], [-5.859, -5.761, 8.303], [-2.93, -2.881, 8.303], [-5.859, -2.881, 8.303], [-5.859, 2.879, 8.303], [-2.93, -0.001, 8.303], [-5.859, -0.001, 8.303], [-4.395, -7.2, 9.175], [-7.324, -7.2, 9.175], [-4.395, -4.32, 9.175], [-7.324, -4.32, 9.175], [-4.395, -1.44, 9.175], [-1.465, -4.32, 9.175], [-4.395, -10.08, 9.175], [-4.395, 1.44, 9.175], [-1.465, -1.44, 9.175], [-4.387, -8.638, 10.847], [-7.326, -8.639, 10.846], [-4.389, -5.761, 10.871], [-7.316, -5.759, 10.861], [-4.394, -2.88, 10.874], [-1.46, -5.76, 10.872], [-1.468, 0.0, 10.843], [-4.401, -0.001, 10.848], [-1.471, -2.881, 10.868], [-2.92, -7.205, 11.705], [-5.853, -7.2, 11.701], [-2.93, -4.326, 11.719], [-5.843, -4.319, 11.717], [-2.935, -1.443, 11.701], [-5.862, -1.44, 11.718], [-2.922, -10.08, 11.678], [-5.868, -10.077, 11.654], [-5.871, 1.436, 11.69], [-2.923, -8.654, 13.436], [-5.884, -8.674, 13.39], [-2.94, -5.795, 13.435], [-5.821, -5.767, 13.456], [-2.9, -2.862, 13.456], [-5.848, -2.869, 13.472], [-5.853, 2.917, 13.404], [-2.952, 0.028, 13.385], [-5.901, 0.013, 13.433], [-4.384, -7.311, 14.153], [-7.318, -7.216, 14.179], [-4.381, -4.347, 14.244], [-7.264, -4.341, 14.144], [-4.379, -1.369, 14.197], [-1.498, -4.298, 14.147], [-4.421, -10.084, 14.024], [-4.419, 1.446, 14.072], [-1.489, -1.335, 14.198], [-7.557, 4.305, 15.921], [-8.418, -2.696, 16.264], [-11.785, -4.706, 16.066], [-6.321, 1.741, 16.029], [-9.721, -0.362, 16.078], [-7.217, -5.144, 15.984], [-10.884, 2.125, 16.041], [-9.526, -4.763, 15.958], [-7.319, -0.616, 15.941], [-10.75, -2.44, 16.049], [-8.192, -7.504, 15.958], [-8.608, 1.737, 15.824], [-6.145, -2.971, 16.26], [-9.856, 4.535, 15.948], [-8.856, -6.217, 17.961], [-6.736, -1.675, 18.084], [-10.115, -3.754, 18.059], [-4.654, 2.826, 18.012], [-7.981, 0.761, 17.999], [-11.356, -1.319, 18.086], [-9.239, 3.221, 17.945], [-11.154, -6.038, 18.002], [-9.05, -1.473, 18.107], [-12.408, -3.535, 18.032], [-6.946, 3.046, 17.963], [-10.274, 0.97, 18.027], [-7.81, -3.995, 18.078], [-5.686, 0.552, 18.016], [-7.582, 4.264, 20.032], [-8.419, -2.73, 20.032], [-11.768, -4.787, 20.032], [-6.326, 1.796, 20.032], [-9.675, -0.262, 20.032], [-7.164, -5.199, 20.032], [-10.93, 2.207, 20.032], [-9.465, -4.993, 20.032], [-7.373, -0.467, 20.032], [-10.721, -2.524, 20.032], [-8.21, -7.462, 20.032], [-8.628, 2.001, 20.032], [-6.117, -2.936, 20.032], [-9.884, 4.47, 20.032], [-8.838, -6.227, 22.024], [-6.745, -1.702, 22.024], [-10.093, -3.759, 22.024], [-4.652, 2.824, 22.024], [-8.001, 0.767, 22.024], [-11.349, -1.29, 22.024], [-9.256, 3.236, 22.024], [-11.14, -6.022, 22.024], [-9.047, -1.496, 22.024], [-12.395, -3.553, 22.024], [-6.954, 3.03, 22.024], [-10.303, 0.973, 22.024], [-7.791, -3.964, 22.024], [-5.699, 0.561, 22.024]]}, "structure_relaxed_by_DFT": {"cell_angstrom": [[-5.86, 2.88, 0.0], [-2.93, -11.52, 0.0], [0.0, 0.0, 27.524]], "elements": ["Ta", "Ta", "Ta", "Ta", "Ta", "Ta", "Ta", "Ta", "Ta", "N", "N", "N", "N", "N", "N", "N", "N", "N", "Ta", "Ta", "Ta", "Ta", "Ta", "Ta", "Ta", "Ta", "Ta", "N", "N", "N", "N", "N", "N", "N", "N", "N", "Ta", "Ta", "Ta", "Ta", "Ta", "Ta", "Ta", "Ta", "Ta", "N", "N", "N", "N", "N", "N", "N", "N", "N", "Ta", "Ta", "Ta", "Ta", "Ta", "Ta", "Ta", "Ta", "Ta", "N", "N", "N", "N", "N", "N", "N", "N", "N", "Al", "Al", "Al", "Al", "Al", "Al", "Al", "Co", "Co", "Co", "Co", "Co", "Co", "Co", "Al", "Al", "Al", "Al", "Al", "Al", "Al", "Co", "Co", "Co", "Co", "Co", "Co", "Co", "Al", "Al", "Al", "Al", "Al", "Al", "Al", "Co", "Co", "Co", "Co", "Co", "Co", "Co", "Al", "Al", "Al", "Al", "Al", "Al", "Al", "Co", "Co", "Co", "Co", "Co", "Co", "Co"], "positions_angstrom": [[-4.418, -10.097, 5.958], [-4.418, 1.423, 5.958], [-4.418, -7.217, 5.958], [-7.348, -7.217, 5.958], [-4.418, -4.337, 5.958], [-7.348, -4.337, 5.958], [-1.488, -1.457, 5.958], [-4.418, -1.457, 5.958], [-1.488, -4.337, 5.958], [-2.955, -8.658, 5.5], [-5.885, -8.658, 5.5], [-2.955, -5.778, 5.5], [-5.885, -5.778, 5.5], [-2.955, -2.898, 5.5], [-5.885, -2.898, 5.5], [-0.025, -0.018, 5.5], [-2.955, -0.018, 5.5], [-5.885, -0.018, 5.5], [-2.93, -8.641, 8.303], [-5.859, -8.641, 8.303], [-2.93, -5.761, 8.303], [-5.859, -5.761, 8.303], [-2.93, -2.881, 8.303], [-5.859, -2.881, 8.303], [-5.859, 2.879, 8.303], [-2.93, -0.001, 8.303], [-5.859, -0.001, 8.303], [-4.395, -7.2, 9.175], [-7.324, -7.2, 9.175], [-4.395, -4.32, 9.175], [-7.324, -4.32, 9.175], [-4.395, -1.44, 9.175], [-1.465, -4.32, 9.175], [-4.395, -10.08, 9.175], [-4.395, 1.44, 9.175], [-1.465, -1.44, 9.175], [-4.388, -8.638, 10.844], [-7.328, -8.638, 10.842], [-4.387, -5.76, 10.867], [-7.318, -5.759, 10.856], [-4.397, -2.88, 10.874], [-1.46, -5.76, 10.873], [-1.47, 0.001, 10.843], [-4.401, 0.0, 10.846], [-1.474, -2.881, 10.862], [-2.92, -7.204, 11.706], [-5.854, -7.203, 11.71], [-2.932, -4.326, 11.727], [-5.847, -4.319, 11.728], [-2.937, -1.434, 11.708], [-5.865, -1.437, 11.72], [-2.925, -10.078, 11.683], [-5.869, -10.074, 11.661], [-5.876, 1.442, 11.701], [-2.919, -8.657, 13.41], [-5.874, -8.67, 13.372], [-2.939, -5.789, 13.434], [-5.825, -5.768, 13.432], [-2.913, -2.861, 13.439], [-5.854, -2.874, 13.464], [-5.855, 2.911, 13.388], [-2.956, 0.029, 13.376], [-5.895, 0.014, 13.401], [-4.37, -7.29, 14.112], [-7.33, -7.226, 14.143], [-4.383, -4.349, 14.209], [-7.281, -4.358, 14.097], [-4.405, -1.357, 14.138], [-1.49, -4.292, 14.121], [-4.424, -10.084, 13.998], [-4.406, 1.448, 14.045], [-1.5, -1.346, 14.183], [-7.534, 4.306, 15.898], [-8.413, -2.701, 16.256], [-11.769, -4.711, 16.074], [-6.3, 1.736, 16.02], [-9.729, -0.344, 16.063], [-7.204, -5.136, 15.953], [-10.869, 2.092, 15.993], [-9.513, -4.751, 15.904], [-7.324, -0.617, 15.913], [-10.74, -2.442, 16.004], [-8.166, -7.514, 15.921], [-8.563, 1.758, 15.833], [-6.15, -2.963, 16.226], [-9.838, 4.513, 15.907], [-8.842, -6.222, 17.936], [-6.721, -1.68, 18.062], [-10.108, -3.759, 18.038], [-4.636, 2.82, 17.992], [-7.965, 0.761, 17.985], [-11.35, -1.312, 18.058], [-9.224, 3.215, 17.924], [-11.138, -6.046, 17.986], [-9.042, -1.47, 18.073], [-12.4, -3.535, 18.011], [-6.927, 3.043, 17.955], [-10.256, 0.982, 18.016], [-7.809, -4.006, 18.061], [-5.668, 0.541, 17.985], [-7.569, 4.263, 20.019], [-8.406, -2.732, 20.019], [-11.755, -4.789, 20.019], [-6.314, 1.794, 20.019], [-9.662, -0.263, 20.019], [-7.151, -5.2, 20.019], [-10.918, 2.206, 20.019], [-9.453, -4.994, 20.019], [-7.36, -0.469, 20.019], [-10.708, -2.526, 20.019], [-8.197, -7.463, 20.019], [-8.616, 2.0, 20.019], [-6.104, -2.937, 20.019], [-9.871, 4.469, 20.019], [-8.825, -6.229, 22.011], [-6.732, -1.703, 22.011], [-10.08, -3.76, 22.011], [-4.639, 2.823, 22.011], [-7.988, 0.766, 22.011], [-11.336, -1.292, 22.011], [-9.243, 3.234, 22.011], [-11.127, -6.023, 22.011], [-9.034, -1.497, 22.011], [-12.382, -3.554, 22.011], [-6.941, 3.029, 22.011], [-10.29, 0.971, 22.011], [-7.778, -3.966, 22.011], [-5.686, 0.56, 22.011]]}, "run_times": ["search of a film's placings with PET-MAD (128 atoms): 55 s on 16 vCPUs (AMD EPYC).", "r²SCAN+rVV10 relaxation of a slab, 5 runs (56 to 128 atoms): 22 to 210 s each on 16 vCPUs (AMD EPYC, Intel Xeon)."]}